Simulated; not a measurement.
{"series": "A molecule breaks one of a surface atom's bonds (the etchant: HCl; the proton's relay: NH₃; the surface: amorphous SiO₂ with 4.1 OH per nm²; the site: 1; the atom's end groups at first: F; the kind of bond: one to the solid; the earlier steps' gas: HF)", "what_changes": "the number of earlier steps on that atom", "about": "These values are gathered from the members' own records, and the series may have further members that aren't given here. A pair of members is compared in the methods that have both. The methods disagree on it if two put it in opposite orders, each by more than any stated margin, and it's otherwise too close to tell if one is within that margin. Signs are counted likewise. A percentage is null where the mean size is within the margin. Agreement between methods doesn't show that they're right.", "quantities": [{"quantity": "the adsorption energy, in eV", "methods_and_checks": ["Plane-wave PAW DFT on slabs in VASP 6.6.1, with no zero-point terms. A learned potential proposed the structures, r²SCAN+rVV10 converged them, and any other method is a single point on those. Where 17 saddles from the same search were set against experiments, mostly for small molecules on silicon and metals, r²SCAN+rVV10's energy from the gas was off by 0.38 eV on average (70% of their mean size), and too low in 16. Against seven measured activation energies of eliminations from silanes, halodisilanes and germanes in the gas, r²SCAN+rVV10 with zero-point terms was off by 0.18 eV on average (8%), and missed our mark on the changes between like reactions (0.28 eV off, or about 100% of their mean size). On those molecules ωB97M-V (7%) and CCSD(T) (5%) met our marks. The highest step of one atom's removal didn't predict the measured activation energies of eight whole etches of Si and SiO₂, and missed our mark. Three of those, all by halogens or their atoms, had a stage for which no path to a stable product was found, and the other five were off by 0.8 eV on average (about 80%). These checks, and any counts of repeated searches, are from calculations in our DFT code, another code. The quickest 26 of 28 steps that were searched afresh in both codes had the same sort of outcome, though in one a search found only a part of the path. Their r²SCAN+rVV10 barriers and other energies differed by a mean 0.018 eV (under 2%), and by at most 0.05 eV but for two reaction energies (0.13 and 0.28 eV), whose searches probably found different products. The other 2 weren't compared. RPBE has no dispersion term, so can put a state that dispersion binds, as it does a large adsorbed molecule, far too high. The methods' agreement is therefore also counted without it. A value “on a cluster” is a hybrid's on the slab, corrected to the named method on a cluster that is cut from it, and so isn't independent of that hybrid's."], "members": [{"member": "0, (*O)₃SiF, bond to *O (a back bond)", "note": "Its own record lists a doubt. Its path starts with one bond already parted, for which no saddle was located. In its adsorbed complex a proton is shared or has passed to a base. It counts from a form of the surface 0.25 eV below the prepared one.", "r²SCAN+rVV10": -1.74, "CCSD(T) on a cluster": -1.46, "HSE06-D3(BJ)": -1.67, "rev-vdW-DF2": -1.7, "RPBE": -0.76, "ωB97M-V on a cluster": -1.55}, {"member": "1, (*O)₂SiF₂, bond to *O (a back bond)", "note": "Its own record lists a doubt. Its path starts with one bond already parted, for which no saddle was located. In its adsorbed complex a proton is shared or has passed to a base.", "r²SCAN+rVV10": -2.08, "CCSD(T) on a cluster": -1.87, "HSE06-D3(BJ)": -2.07, "rev-vdW-DF2": -2.03, "RPBE": -1.11, "ωB97M-V on a cluster": -1.96}, {"member": "2, (*O)SiF₃, bond to *O (a back bond)", "note": "Its own record lists a doubt. Its path starts with one bond already parted, for which no saddle was located. In its adsorbed complex a proton is shared or has passed to a base.", "r²SCAN+rVV10": -1.84, "CCSD(T) on a cluster": -1.54, "HSE06-D3(BJ)": -1.74, "rev-vdW-DF2": -1.68, "RPBE": -0.76, "ωB97M-V on a cluster": -1.63}], "agreement": {"margin": 0.03, "all methods but CCSD(T) on a cluster and RPBE and ωB97M-V on a cluster": {"on_each_member's_sign": {"agree": 3, "disagree": 0}, "on_each_pair's_order": {"agree": 2, "disagree": 0, "too_close_to_tell": 1}}, "all methods": {"on_each_member's_sign": {"agree": 3, "disagree": 0}, "on_each_pair's_order": {"agree": 2, "disagree": 0, "too_close_to_tell": 1}}, "HSE06-D3(BJ) against r²SCAN+rVV10": {"on_each_member's_sign": {"agree": 3, "disagree": 0}, "on_each_pair's_order": {"agree": 3, "disagree": 0}, "mean_difference": 0.06, "mean_absolute_difference_as_percent_of_the_mean_size": 3.2, "mean_absolute_difference_in_changes_between_members_as_percent_of_their_mean_size": 26.5}, "rev-vdW-DF2 against r²SCAN+rVV10": {"on_each_member's_sign": {"agree": 3, "disagree": 0}, "on_each_pair's_order": {"agree": 2, "disagree": 0, "too_close_to_tell": 1}, "mean_difference": 0.0833, "mean_absolute_difference_as_percent_of_the_mean_size": 4.4, "mean_absolute_difference_in_changes_between_members_as_percent_of_their_mean_size": 35.3}, "CCSD(T) on a cluster against r²SCAN+rVV10": {"on_each_member's_sign": {"agree": 3, "disagree": 0}, "on_each_pair's_order": {"agree": 3, "disagree": 0}, "mean_difference": 0.263, "mean_absolute_difference_as_percent_of_the_mean_size": 14.0, "mean_absolute_difference_in_changes_between_members_as_percent_of_their_mean_size": 26.5}, "RPBE against r²SCAN+rVV10": {"on_each_member's_sign": {"agree": 3, "disagree": 0}, "on_each_pair's_order": {"agree": 2, "disagree": 0, "too_close_to_tell": 1}, "mean_difference": 1.01, "mean_absolute_difference_as_percent_of_the_mean_size": 53.5, "mean_absolute_difference_in_changes_between_members_as_percent_of_their_mean_size": 32.4}, "ωB97M-V on a cluster against r²SCAN+rVV10": {"on_each_member's_sign": {"agree": 3, "disagree": 0}, "on_each_pair's_order": {"agree": 3, "disagree": 0}, "mean_difference": 0.173, "mean_absolute_difference_as_percent_of_the_mean_size": 9.2, "mean_absolute_difference_in_changes_between_members_as_percent_of_their_mean_size": 26.5}}}, {"quantity": "the reaction energy, in eV", "methods_and_checks": ["Plane-wave PAW DFT on slabs in VASP 6.6.1, with no zero-point terms. A learned potential proposed the structures, r²SCAN+rVV10 converged them, and any other method is a single point on those. Where 17 saddles from the same search were set against experiments, mostly for small molecules on silicon and metals, r²SCAN+rVV10's energy from the gas was off by 0.38 eV on average (70% of their mean size), and too low in 16. Against seven measured activation energies of eliminations from silanes, halodisilanes and germanes in the gas, r²SCAN+rVV10 with zero-point terms was off by 0.18 eV on average (8%), and missed our mark on the changes between like reactions (0.28 eV off, or about 100% of their mean size). On those molecules ωB97M-V (7%) and CCSD(T) (5%) met our marks. The highest step of one atom's removal didn't predict the measured activation energies of eight whole etches of Si and SiO₂, and missed our mark. Three of those, all by halogens or their atoms, had a stage for which no path to a stable product was found, and the other five were off by 0.8 eV on average (about 80%). These checks, and any counts of repeated searches, are from calculations in our DFT code, another code. The quickest 26 of 28 steps that were searched afresh in both codes had the same sort of outcome, though in one a search found only a part of the path. Their r²SCAN+rVV10 barriers and other energies differed by a mean 0.018 eV (under 2%), and by at most 0.05 eV but for two reaction energies (0.13 and 0.28 eV), whose searches probably found different products. The other 2 weren't compared. RPBE has no dispersion term, so can put a state that dispersion binds, as it does a large adsorbed molecule, far too high. The methods' agreement is therefore also counted without it. A value “on a cluster” is a hybrid's on the slab, corrected to the named method on a cluster that is cut from it, and so isn't independent of that hybrid's."], "members": [{"member": "0, (*O)₃SiF, bond to *O (a back bond)", "note": "Its own record lists a doubt. In its adsorbed complex a proton is shared or has passed to a base. It counts from a form of the surface 0.25 eV below the prepared one. It's to the lowest product found. The path's own is -0.70 eV in r²SCAN+rVV10. ", "r²SCAN+rVV10": -0.83, "HSE06-D3(BJ)": -0.85, "rev-vdW-DF2": -0.83, "RPBE": -0.83}, {"member": "1, (*O)₂SiF₂, bond to *O (a back bond)", "note": "Its own record lists a doubt. In its adsorbed complex a proton is shared or has passed to a base.", "r²SCAN+rVV10": -0.11, "CCSD(T) on a cluster": 0.03, "HSE06-D3(BJ)": -0.08, "rev-vdW-DF2": -0.1, "RPBE": 0.05, "ωB97M-V on a cluster": -0.05}, {"member": "2, (*O)SiF₃, bond to *O (a back bond)", "note": "Its own record lists a doubt. In its adsorbed complex a proton is shared or has passed to a base.", "r²SCAN+rVV10": 0.35, "CCSD(T) on a cluster": 0.43, "HSE06-D3(BJ)": 0.33, "rev-vdW-DF2": 0.25, "RPBE": -0.02, "ωB97M-V on a cluster": 0.36}], "agreement": {"margin": 0.03, "all methods but RPBE and CCSD(T) on a cluster and ωB97M-V on a cluster": {"on_each_member's_sign": {"agree": 3, "disagree": 0}, "on_each_pair's_order": {"agree": 3, "disagree": 0}}, "all methods": {"on_each_member's_sign": {"agree": 1, "disagree": 1, "too_close_to_tell": 1}, "on_each_pair's_order": {"agree": 2, "disagree": 1}}, "HSE06-D3(BJ) against r²SCAN+rVV10": {"on_each_member's_sign": {"agree": 3, "disagree": 0}, "on_each_pair's_order": {"agree": 3, "disagree": 0}, "mean_difference": -0.00333, "mean_absolute_difference_as_percent_of_the_mean_size": 5.4, "mean_absolute_difference_in_changes_between_members_as_percent_of_their_mean_size": 4.2}, "rev-vdW-DF2 against r²SCAN+rVV10": {"on_each_member's_sign": {"agree": 3, "disagree": 0}, "on_each_pair's_order": {"agree": 3, "disagree": 0}, "mean_difference": -0.03, "mean_absolute_difference_as_percent_of_the_mean_size": 8.5, "mean_absolute_difference_in_changes_between_members_as_percent_of_their_mean_size": 9.3}, "RPBE against r²SCAN+rVV10": {"on_each_member's_sign": {"agree": 1, "disagree": 1, "too_close_to_tell": 1}, "on_each_pair's_order": {"agree": 2, "disagree": 1}, "mean_difference": -0.07, "mean_absolute_difference_as_percent_of_the_mean_size": 41.1, "mean_absolute_difference_in_changes_between_members_as_percent_of_their_mean_size": 44.9}, "CCSD(T) on a cluster against r²SCAN+rVV10": {"on_each_member's_sign": {"agree": 1, "disagree": 0, "too_close_to_tell": 1}, "on_each_pair's_order": {"agree": 1, "disagree": 0}, "mean_difference": 0.11, "mean_absolute_difference_as_percent_of_the_mean_size": 47.8, "mean_absolute_difference_in_changes_between_members_as_percent_of_their_mean_size": 13.0}, "ωB97M-V on a cluster against r²SCAN+rVV10": {"on_each_member's_sign": {"agree": 2, "disagree": 0}, "on_each_pair's_order": {"agree": 1, "disagree": 0}, "mean_difference": 0.035, "mean_absolute_difference_as_percent_of_the_mean_size": 15.2, "mean_absolute_difference_in_changes_between_members_as_percent_of_their_mean_size": 10.9}}}]}